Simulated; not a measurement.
{"formula": "Ti2Co2Ir2ZnGa", "space_group": "P-4m2", "property": "magnetic moments under pressure", "method": {"name": "r²SCAN, from cells of slightly less and more volume with the shape and atoms relaxed, at 0 K", "program": "dft", "known_error": "In our tests of r²SCAN on three strongly magnetic metals, the net moment's fall with pressure was within 12% of the measured one in two of them, but three times too small in YFe₂, and in 29 crystals whose d ln m/d ln V was 1 or more, another meta-GGA found no magnetic order in half, and typically differed by a factor of two in the rest."}, "notes": ["The values leave out spin–orbit coupling.", "The remaining notes are on the crystal's structure and ground state.", "r²SCAN puts the magnetic metals Cr, Fe and Co too low in energy beside many of their compounds, so one that has been made can seem unstable, most of all where that element is among its competing phases.", "r²SCAN can give a metal moments that are too large, or that the real one lacks, and can choose the wrong order."], "caution": "The crystal's structure or ground state is in some doubt; see the notes after the results.", "structure": {"cell": {"a": 4.229, "c": 5.995}, "sites": [["Ti", "1a", 0, 0, 0], ["Ti", "1c", 0.5, 0.5, 0.5], ["Co", "2g", 0, 0.5, 0.2491], ["Ir", "2g", 0, 0.5, 0.7477], ["Zn", "1b", 0.5, 0.5, 0], ["Ga", "1d", 0, 0, 0.5]], "relaxed_in": "r²SCAN", "starting_structure": "a calculated one from the Open Quantum Materials Database"}, "values": {"log_moment_slope_with_log_volume": 1.74, "hydrostatic_bulk_modulus_GPa": 204}, "ground_state": {"method": "r²SCAN", "program": "dft", "energy_above_hull_meV_per_atom": 10, "magnetic_order": "antiferromagnetic"}, "notes_on_the_results": {"notes": ["With 2% less and more volume (steps of 0.02 in ln V), and the shape and atoms relaxed, in the same magnetic order, the pressure changes by +4.27 and −3.89 GPa, which is a bulk modulus of 204 GPa. Each 1% of volume changes a by 0.34% and c by 0.32%.", "The integral of the spin density's size, which is 0.45 μB per atom, changes by −3.53% when squeezed and by +3.44% when stretched, so d ln m/d ln V is 1.74.", "The remaining notes are on the crystal's structure and ground state.", "In its magnetic order, a distortion strains the crystal by up to 0.2%, which is averaged out in the structure that is given."]}, "run_times": {"this_property": ["r²SCAN relaxation in a fixed cell, 6 runs (16 atoms, 432 k-points, spin-polarised): from 69 s (1 step) to 95 s (3 steps) on 16 vCPUs (AMD EPYC), summing to 8.2 min."]}}